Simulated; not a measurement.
{"formula": "CaAl9ZrO15(BO3)", "space_group": "P6_3/m", "property": "surface energy and band edges", "of": {"face": "(1 1 -2 1)", "terminations": ["Ca (out of CaO2), with 2 O (out of AlO6) at 0.69 Å, AlO (out of AlZrOB) at 1.00 Å, Al (out of AlO) at 1.17 Å, O at 1.47 Å, Al2O (out of Al3O) at 1.60 Å, O at 1.77 Å, CaO5 (out of CaO6) at 1.93 Å and Al3O at 2.27 Å beneath it as cut", "O, with O (out of CaO6) at 0.13 Å, Al (out of Al3O) at 0.47 Å, O (out of AlO) at 0.92 Å, ZrB (out of AlZrOB) at 1.14 Å, AlO4 (out of AlO6) at 1.36 Å, AlO at 1.59 Å, Al at 1.73 Å, O at 1.82 Å, AlO at 1.93 Å, 2 O (out of CaO2) at 2.11 Å and AlO at 2.28 Å beneath it as cut"]}, "method": {"name": "r²SCAN on a slab", "program": "dft"}, "notes": ["The cut isn't flat, but goes round some atoms.", "The cut breaks 16.0 Al–O (1.82 to 2.08 Å), 4.2 Ca–O (2.40 Å) and 4.2 Zr–O (2.13 to 2.60 Å) bonds per nm², for the two new faces together.", "The slab's two sides differ, so its energy and stress are their means, and any pair of numbers is in the order of the terminations.", "The slab is bare and stoichiometric. A learned potential (PET-OMat) chose its cut.", "The remaining notes are on the crystal's structure and ground state.", "The gap in r²SCAN is typically 20 to 30% too narrow, by our tests."], "caution": "Some of these results are doubtful; see the notes after them.", "values": {"mean_surface_energy_J_per_m2": null, "ionisation_energy_eV": null, "electron_affinity_eV": null}, "structure": {"cell": {"a": 8.723, "c": 8.463}, "sites": [["Ca", "2b", 0, 0, 0], ["Al", "6h", 0.005, 0.3371, 0.25], ["Al", "12i", 0.0182, 0.3614, 0.5782], ["Zr", "2c", "1/3", "2/3", 0.25], ["B", "2d", "2/3", "1/3", 0.25], ["O", "6h", 0.1098, 0.781, 0.25], ["O", "6h", 0.5525, 0.3987, 0.25], ["O", "12i", 0.1071, 0.8071, 0.5821], ["O", "12i", 0.118, 0.5229, 0.0927]], "relaxed_in": "r²SCAN", "starting_structure": "a calculated one from the Materials Project", "slab": {"atoms": 300, "thickness_A": 19.4, "surface_cell": {"a": 12.15, "b": 12.15, "gamma": 76.9}}}, "ground_state": {"method": "r²SCAN", "program": "dft", "energy_above_hull_meV_per_atom": 0, "magnetic_order": "none"}, "notes_on_the_results": {"notes": ["As cut, the slab has an electric field inside, from a polar cut or from charge that passes between its sides, and it wasn't relaxed. Another termination of this face needn't have one. Such a field tilts a slab's levels, and makes its energy depend on its thickness. So its figures are unreliable, and none is given as a value.", "The remaining notes are on the crystal's structure and ground state.", "The crystal's relaxation began in space group P6_3 with 60 atoms in the primitive cell, and ended within 0.03 Å of the higher symmetry of space group P6_3/m."], "on_the_method": {"known_error": "None applies, since it gives no value."}}, "run_times": {"this_property": ["The learned potential PET-OMat, first guess at the structure, which DFT may not use (60 atoms): 16 s on 4 vCPUs (AMD EPYC).", "The learned potential PET-OMat, screening and relaxations of candidate slabs, 8 runs: from 12 s (at most 128 atoms) to 16 min (at most 200 atoms, 4 faces) on 16 vCPUs (AMD EPYC), summing to 50 min.", "r²SCAN relaxation in a fixed cell, 6 runs (4 k-points, cell with vacuum): from 33 s (120 atoms, 6 steps) to 5.9 min (300 atoms, 11 steps) on 16 vCPUs (AMD EPYC), summing to 17 min.", "r²SCAN single point, 20 runs: from 10 s (60 atoms, 36 k-points) to 8.9 min (180 atoms, 35 k-points, cell with vacuum) on 16 vCPUs (AMD EPYC), summing to 40 min.", "r²SCAN single point, 2 runs (60 atoms): 21 s (3×3×3 k-mesh) and 52 s (28 k-points) on 4 vCPUs (AMD EPYC).", "r²SCAN single point, 2 runs (300 atoms, 25 k-points, cell with vacuum): 11 to 12 min each on 32 vCPUs (AMD EPYC).", "r²SCAN single point with band energies, 4 runs: from 9 s (60 atoms, 3×3×3 k-mesh, bands at 1 k-point) to 11 min (300 atoms, 6 k-points, bands at 14 k-points, cell with vacuum) on 16 vCPUs (AMD EPYC), summing to 22 min.", "HSE06 single point with band energies (60 atoms, 3×3×3 k-mesh, bands at 1 k-point): 44 s on 32 vCPUs (AMD EPYC).", "HSE06 single point, 2 runs (cell with vacuum): 1.9 min (120 atoms, 4 k-points) and 2.8 min (180 atoms, 2 k-points) on 16 vCPUs (AMD EPYC).", "Together these used 48 vCPU-hours.", "These runs were for 7 cuts of its faces together."]}}